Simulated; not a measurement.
{"material": "amorphous Hf₆₁Zr₂₁La₁₈ oxide", "family": "amorphous high-κ oxides", "design": {"base": "Hf", "second": "Zr", "second_percent": 21, "third": "La", "third_percent": 18, "fourth": null, "fourth_percent": 0, "nitrogen": 0}, "nominal_atomic_percent": {"Hf": 20.96, "La": 6.19, "O": 65.64, "Zr": 7.22}, "method": "The learned potential PET-MAD-S 1.6 cooled 6 melts of about 99 atoms (starting temperature 4300 to 4500 K) at 94 to 99 K/ps, with its pressure corrected to DFT's, to 45% of their starting temperature, and then to 300 K in a few ps. r²SCAN+rVV10 then relaxed each glass's atoms and volume at 0 K. Springs kept the hot anions from pairing. So fast a quench leaves more disorder than a real glass has, and the composition may really crystallise or unmix. VASP then calculated the cells in r²SCAN+rVV10 at one k-point, without spin. A cell counts as relaxed if no force is over 0.15 eV/Å. A learned potential proposes how the ions follow a strain or a field, and directions in which it slides are pinned. That can leave one cell's modulus a fifth too high. The moduli are Voigt's averages, an upper bound. Neighbours are counted within 1.32 times the cation's usual distance to its three nearest anions, and their means are over the cations. The mean bond length averages each kind of bond's median. The formation energy is from the elements' crystals and molecules, whose runs had their own cutoff and k-meshes, with no correction. The electrons' responses are plain r²SCAN's. The spectrum is of independent electrons on a finer mesh, with the empty bands raised by HSE06's shift. Tauc's line is fitted where α is 30,000 to 200,000 per cm, and no gap is given where it ends well below the cells' lowest transitions. The index is at 633 nm, from ε∞ in a finite field, with that spectrum's dispersion.", "check_against_measurements": {"summary": "Against measurements on dense films and bulk glasses of oxides and oxynitrides, this method's mean error, and its root-mean-square error in a change, were: density 1% low and 5% (45 cases); Young's modulus 18% low and 21% (29 cases); index 1% high and 3% (34 cases); dielectric constant κ 3% low and 37% (76 cases); Tauc gap 13% low and 23% (31 cases, and 1 with no value). Over amorphous materials of all sorts, they were 1% high and 2% for 50 bond lengths, and 1% high and 13% for 53 coordination numbers. No formation energy or thermal conductivity was compared.", "properties": {"density": {"bar": "met", "least_change_taken_as_resolved": "12%"}, "Young's modulus": {"bar": "missed, with an error in a change of 21% (23% among films), against a bar of 11% and 64% for predicting no change", "least_change_taken_as_resolved": "26%"}, "refractive index": {"bar": "missed, with an error in a change of 4.1% among films, against a bar of 3.5% and 19% for predicting no change", "least_change_taken_as_resolved": "7%"}, "dielectric constant κ": {"bar": "missed, with an error in a change of 37% (45% among films), against a bar of 15% and 90% for predicting no change", "least_change_taken_as_resolved": "57%"}, "Tauc gap": {"bar": "missed, with an error in a change of 23%, against a bar of 9% and 39% for predicting no change", "least_change_taken_as_resolved": "26%"}, "mean bond length": {"bar": "missed, with an error in a change of 2.7% among films, against a bar of 2% and 22% for predicting no change", "least_change_taken_as_resolved": "4%"}, "mean coordination number": {"bar": "missed, with an error in a change of 13% (15% among films), against a bar of 10% and 69% for predicting no change", "least_change_taken_as_resolved": "17%"}}}, "density_g_per_cm3": {"mean": 7.992, "standard_error": 0.032, "cells": 6}, "youngs_modulus_gpa": {"mean": 122.952, "standard_error": 4.305, "cells": 6}, "refractive_index": {"mean": 2.101, "standard_error": 0.006, "cells": 4}, "static_dielectric_constant": {"mean": 22.42, "standard_error": 0.67, "cells": 4}, "tauc_gap_ev": {"mean": 5.36, "standard_error": 0.055, "cells": 4}, "mean_coordination": {"mean": 6.549, "standard_error": 0.026, "cells": 6}, "mean_bond_length_angstrom": {"mean": 2.193, "standard_error": 0.002, "cells": 6}, "formation_energy_ev_per_atom": {"mean": -3.723, "standard_error": 0.008, "cells": 6}, "reuss_lower_bound_on_youngs_modulus_gpa": 108.835, "neighbours": {"Hf": {"O": {"number": 6.312, "median_distance_angstrom": 2.101}}, "La": {"O": {"number": 7.694, "median_distance_angstrom": 2.524}}, "O": {"Hf": {"number": 2.023, "median_distance_angstrom": 2.101}, "La": {"number": 0.71, "median_distance_angstrom": 2.524}, "Zr": {"number": 0.692, "median_distance_angstrom": 2.124}}, "Zr": {"O": {"number": 6.279, "median_distance_angstrom": 2.124}}}, "spectrum": {"note": "Near and below the gap it includes the defect states that so fast a quench leaves.", "photon_energy_ev": [4.4, 4.9, 5.4, 5.9, 6.4, 6.9, 7.4, 7.9, 8.4], "epsilon_2": [0.0, 0.002, 0.057, 0.475, 1.662, 3.2, 4.57, 5.173, 5.374]}, "notes_on_the_results": {"remarks": ["HSE06's highest filled and lowest empty levels at Γ, which may be a defect's, lie 5.55, 5.10, 5.26, 5.00 eV apart in the cells. It puts the six levels on each side of the gap 1.12 eV further apart, on average, than r²SCAN does.", "Tauc's line is fitted to the cells' mean r²SCAN spectrum of independent electrons, raised by that much, where α is 30,000 to 200,000 cm⁻¹. α first reaches 10,000 cm⁻¹ at 5.50 eV and 100,000 cm⁻¹ at 6.10 eV.", "The cells' own indices are 2.104, 2.107, 2.107, 2.084, and those cells' mean density is 7.998 g/cm³."]}, "run_times": ["melt and quench on the learned potential PET-MAD-S 1.6 (with VASP's single points, to correct its pressure), 6 runs (96 to 102 atoms): 8,803 to 19,166 s each on 4 vCPUs (AMD EPYC).", "r²SCAN+rVV10 relaxation in VASP, 6 runs (96 to 102 atoms): 482 to 1,611 s each on 16 vCPUs (AMD EPYC, Intel Xeon).", "r²SCAN response to a field in VASP, 4 runs (99 to 102 atoms): 1,453 to 4,541 s each on 16 vCPUs (AMD EPYC, Intel Xeon).", "r²SCAN+rVV10 force constants in VASP, 4 runs (99 to 102 atoms): 675 to 1,550 s each on 16 vCPUs (AMD EPYC, Intel Xeon).", "r²SCAN+rVV10 elastic constants in VASP, 6 runs (96 to 102 atoms): 1,428 to 2,042 s each on 16 vCPUs (AMD EPYC, Intel Xeon).", "HSE06 levels in VASP, 4 runs (99 to 102 atoms): 237 to 501 s each on 16 vCPUs (AMD EPYC, Intel Xeon).", "r²SCAN optical spectrum in VASP, 4 runs (99 to 102 atoms): 727 to 1,481 s each on 16 vCPUs (AMD EPYC)."]}